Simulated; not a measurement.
{"formula": "C18H5F5", "space_group": "P-1", "property": "spin–orbit splittings at the band edges", "method": {"name": "r²SCAN with spin–orbit coupling", "program": "dft", "known_error": "In our tests on 11 semiconductors with no atom heavier than tellurium, r²SCAN's split-off energies were typically 5% under the measured ones (in Carrier and Wei, arXiv:cond-mat/0403409), while its gaps are usually too narrow, and its spin splittings have had only one test against measurement (Sakano et al., arXiv:1205.3005)."}, "notes": ["The bands, and so the gap, were made self-consistent with spin–orbit coupling, with no atom moved.", "The crystal has an inversion, which with time reversal keeps every level twofold, so no band's spins are split.", "Coordinates of k are in the reciprocal axes of the conventional cell.", "The remaining notes are on the crystal's structure and ground state.", "In a crystal of molecules, the gap in r²SCAN+rVV10 was typically 35 to 45% narrower than by G₀W₀ in our tests."], "structure": {"cell": {"a": 7.243, "b": 7.766, "c": 12.782, "alpha": 99.65, "beta": 93.63, "gamma": 112.85}, "sites": [["C", "2i", 0.0877, 0.091, 0.2461], ["C", "2i", 0.1098, 0.2564, 0.3165], ["C", "2i", 0.135, 0.0976, 0.1424], ["C", "2i", 0.1804, 0.432, 0.2835], ["C", "2i", 0.1991, 0.5998, 0.3536], ["C", "2i", 0.2064, 0.2714, 0.1094], ["C", "2i", 0.214, 0.7465, 0.4132], ["C", "2i", 0.2298, 0.438, 0.179], ["C", "2i", 0.2336, 0.9081, 0.4781], ["C", "2i", 0.2366, 0.5337, 0.8298], ["C", "2i", 0.251, 0.0566, 0.5376], ["C", "2i", 0.2571, 0.7001, 0.898], ["C", "2i", 0.2702, 0.2186, 0.602], ["C", "2i", 0.2851, 0.3655, 0.6613], ["C", "2i", 0.3038, 0.5341, 0.7294], ["C", "2i", 0.3453, 0.8732, 0.8665], ["C", "2i", 0.3936, 0.712, 0.7005], ["C", "2i", 0.4153, 0.8796, 0.7681], ["H", "2i", 0.0341, 0.9565, 0.2723], ["H", "2i", 0.0741, 0.2524, 0.3973], ["H", "2i", 0.117, 0.9677, 0.0876], ["H", "2i", 0.243, 0.2766, 0.0288], ["H", "2i", 0.285, 0.5738, 0.1541], ["F", "2i", 0.1484, 0.3685, 0.8609], ["F", "2i", 0.1923, 0.6953, 0.9933], ["F", "2i", 0.365, 0.0344, 0.9312], ["F", "2i", 0.4618, 0.7203, 0.607], ["F", "2i", 0.5056, 0.0474, 0.741]], "relaxed_in": "r²SCAN+rVV10", "starting_structure": "a measured one from the Crystallography Open Database"}, "values": {"r²SCAN_gap_without_the_coupling_eV": 2.31, "r²SCAN_gap_with_the_coupling_eV": 2.31, "valence_top_at": "near k = (0.17, 0, 0.08)", "conduction_bottom_at": "zone-boundary point k = (0, 0.5, 0)", "valence_spin_splitting_meV": 0, "valence_spin_splitting_coefficient_α_eV_Å": 0, "conduction_spin_splitting_meV": 0, "conduction_spin_splitting_coefficient_α_eV_Å": 0}, "ground_state": {"method": "r²SCAN+rVV10", "program": "dft", "energy_above_hull_meV_per_atom": 515, "magnetic_order": "none"}, "notes_on_the_results": {"notes": ["Without the coupling, neither edge is a threefold level that lies clear of the other bands, so no split-off energy is given.", "The remaining notes are on the crystal's structure and ground state.", "Its volume ends 6% smaller than in the measured structure from which it began. The calculation leaves out thermal and zero-point expansion."]}, "run_times": {"this_property": ["r²SCAN single point, 2 runs (56 atoms): 15 s (18 k-points) and 35 s (75 k-points) on 16 vCPUs (Intel Xeon).", "r²SCAN single point with band energies, 3 runs (56 atoms, 18 k-points): from 16 s (bands at 15 k-points) to 56 s (bands at 95 k-points) on 16 vCPUs (Intel Xeon), summing to 94 s.", "r²SCAN+SOC single point with band energies (56 atoms, 18 k-points, with a search for the band edges over many further k-points): 17 s on 16 vCPUs (AMD EPYC).", "Together these used 43 vCPU-minutes."]}}